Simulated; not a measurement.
{"formula": "SrFeCoSi2", "space_group": "I-4m2", "property": "orbital make-up of the electronic states", "method": {"name": "r²SCAN, with Löwdin's projections of the states", "program": "our DFT code", "known_error": "In our tests on 61 crystals, our DFT code and VASP agreed within 0.05 eV on a centre and 1 point on a share nine times in ten, but another choice of orbitals often changes a share by 10 to 60% of itself, and typically moves a centre by 0.1 eV, or by 0.3 for an early metal's d and 0.7 for a metal's p."}, "notes": ["Our DFT code projects the states on free atoms' orbitals, made orthogonal by Löwdin's method, and our own script averages over energy, so counts and shares are approximate.", "A shell's centre is the mean energy of the middle 80% of its filled states, over all its element's atoms, and its marks are the means around their 10% and 90% points. Its count includes its share of the bonds, so a formally empty shell has one too.", "Energies are from the Fermi level, and states are counted down to −12 eV, or −17 for Si 3p. A shell may have gaps between its marks, so its centre is a mean and needn't be a level. Weight in a distant band can pull a mark far out, and the centre too.", "Densities of states are of both spins, and are converged to about 5%, except beside narrow peaks and in dips. Those at the Fermi level are averaged over about 0.1 eV, so beside a steep edge they take in its tail.", "The rest of the states lies in shells that aren't named, such as most elements' outer s, or in no orbital, as between the atoms. Most metals' empty p shells aren't projected on, so their neighbours' counts and shares take in part of that weight.", "The empty d shell of Sr is projected on for the shares, and not for the counts.", "The d shell of Sr is wide enough to take in part of the neighbours' states, so its weight at the Fermi level can be too high.", "The remaining notes are on the crystal's structure and ground state.", "r²SCAN puts the magnetic metals Cr, Fe and Co too low in energy beside many of their compounds, so one that has been made can seem unstable, most of all where that element is among its competing phases.", "r²SCAN can give a metal moments that are too large, or that the real one lacks, and can choose the wrong order."], "caution": "The crystal's structure or ground state is in some doubt; see the notes after the results.", "values": {"filled_shells": {"Fe 3d": {"electrons_per_atom": 7.0, "centre_eV": -2.04, "lower_mark_eV": -3.8, "upper_mark_eV": -0.5}, "Co 3d": {"electrons_per_atom": 8.0, "centre_eV": -2.03, "lower_mark_eV": -3.6, "upper_mark_eV": -0.8}, "Si 3p": {"electrons_per_atom": 3.2, "centre_eV": -3.06, "lower_mark_eV": -5.0, "upper_mark_eV": -1.2}}, "states_at_the_fermi_level_per_eV_per_atom": 0.41, "mean_states_per_eV_per_atom_in_ranges_from_the_fermi_level": {"−1.5 to 0 eV": 0.9, "−0.3 to 0 eV": 0.43, "0 to 0.3 eV": 0.48, "0 to 1.5 eV": 0.59}, "shares_at_the_fermi_level_percent": {"Fe 3d": 42, "Si 3p": 19, "Co 3d": 18, "Sr 4d": 11, "the rest": 9}, "states_at_the_fermi_level_per_eV_per_atom_of_its_element": {"Sr 4d": 0.24, "Fe 3d": 0.87, "Co 3d": 0.38, "Si 3p": 0.2}}, "structure": {"cell": {"a": 4.01, "c": 10.572}, "sites": [["Sr", "2a", 0, 0, 0], ["Fe", "2c", 0, 0.5, 0.25], ["Co", "2d", 0, 0.5, 0.75], ["Si", "4e", 0, 0, 0.3491]], "relaxed_in": "r²SCAN", "starting_structure": "a calculated one from the Alexandria database"}, "ground_state": {"method": "r²SCAN", "program": "our DFT code", "energy_above_hull_meV_per_atom": 108, "magnetic_order": "ferrimagnetic", "kind_of_order_is_decided_in_this_method": false}, "notes_on_the_results": {"notes": ["Within 1.5 eV of the Fermi level the density of states, per eV and atom and averaged over about 0.1 eV, is highest (1.57) at −1.45 eV. Within 1.5 eV of the Fermi level it is lowest (0.40) at −0.05 eV.", "The remaining notes are on the crystal's structure and ground state.", "The magnetic order is undecided, since the lowest states are too close to rank with confidence."]}, "run_times": {"this_property": ["Our DFT code, r²SCAN single point with density of states, 2 runs (5 atoms, 10×10×10 k-mesh, 18×18×18 k-mesh for the density of states, spin-polarised): 36 to 53 s each on 16 vCPUs (AMD EPYC).", "Of these, the runs added for the analysis of the shells (methods run: r²SCAN) used 14 vCPU-minutes.", "Of these, the runs added for the analysis of the Fermi level (methods run: r²SCAN) used 9.6 vCPU-minutes.", "A calculation may also rest on runs that weren't added for it."]}}